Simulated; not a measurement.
{"fragment": "OH", "formula": "HO", "covered_by": "O*, 12 in the cell, or 10.4 a nm²", "face": "NiSi₂(111)", "about": "Part of a network of reactions for the thermal atomic layer deposition of NiSi2 on itself. The slab was cut from the crystal at rev-vdW-DF2's lattice (a = 5.437 Å), and is 10.9 Å thick, with its lowest 50% of atoms held and Si outermost. In rev-vdW-DF2 it had the lowest surface energy of 18 endings of 9 low-index faces that aren't polar, each in its smallest cell, at chemical potentials midway between those of the film's equilibria with its two neighbouring solids. In rev-vdW-DF2's tests of this slab with Cl, CO and an adatom, a finer k-mesh than the energies' moved an energy of adsorption by up to 0.02 eV (2.5%), a wider cell (where the site was the same) by 0.009 eV (1.1%), and more held layers by 0.01 eV (1.2%), where the percentages are of those energies' mean size.", "method": "Plane-wave PAW DFT in our DFT code. rev-vdW-DF2 made the structures and vibrations, from starts that learned potentials proposed, and r²SCAN+rVV10, optB88-vdW and RPBE are single points on those structures. optB88-vdW is close kin to rev-vdW-DF2, so their agreement shows little. RPBE has no dispersion, so it binds large fragments too weakly, to the slab and to each other. A star marks what is adsorbed. Energies are electronic, with no zero-point energy unless they say so. PET-MAD ran with D3 dispersion. The slab is Ni36Si72, with its lowest 54 atoms held, in a cell of 1.15 nm² by 27.5 Å, with a dipole correction. Its k-mesh is 2×2 shifted for structures and 3×3 shifted for energies, which are extrapolated from a Gaussian smearing of 0.2 eV. Each energy had a search for lower electronic states. rev-vdW-DF2's also tested for a magnet, and the other methods have spin only where it found one. In a bond or a structure the slab's atoms are marked (s) and the layer's (l), and z is from the slab's highest atom under the layer alone. Atoms count as bonded within 1.22 times the sum of their covalent radii plus 0.1 Å, and hollows of different stacking aren't told apart. Wavenumbers are with the slab held still, so by the reduced mass the stretch of a bond to one of its atoms is too low, by up to about half where that atom is much the lighter. The layer is held still too, so the stretch of a heavy atom's bond to one of its light atoms can be several times too low. The layer's copies are spectators, and whatever the equation names is added to them. Every structure has that same count, which stay whole on the slab but are arranged anew, and its energy is taken against the layer alone, as its own search arranged it, which needn't be the lowest way. What is added can squeeze the spectators into the rest of a small cell, which can cost more than on a wide face at this coverage. Only a metal atom that is added, bare or in a complex, may bond to spectators, and not if one of its ligands is their like. Any other bond to one counts as another species, and so as another step. Whether such a layer would form, or last at a process's temperature, isn't tested here.", "the_layer_alone_in_rev-vdW-DF2": {"copies_by_their_bonds": {"O to 2 Si": 5, "O to 1 Ni and 1 Si": 5, "O to 1 Ni and 2 Si": 2}, "copies_under_a_slab_atom": 1, "it_rebuilds_the_face": "It moves atoms of the slab by up to about 1.6 Å."}, "known_errors": ["Against 9 binding energies of H, O and small molecules on Ru, Rh and Ir, derived from measurements, the mean absolute error was 0.33 eV (29% of the mean size) in rev-vdW-DF2, 0.49 (43%) in r²SCAN+rVV10, 0.33 (29%) in optB88-vdW and 0.29 (25%) in RPBE. In rev-vdW-DF2, all of them were too strong. RPBE's error is mostly that of NH₃ and two alkanes, which it binds too weakly or not at all. In rev-vdW-DF2, 7 differences between them of over 0.2 eV (0.61 on average) were 25% off, and 100% had the right sign. So rev-vdW-DF2 missed our pass mark (0.2 eV and 25%, with differences under 50% off and 85% right in sign). Trends between faces are barely tested. No measured case had a halogen, a precursor or a large ligand, or was on Mo or a compound.", "That check is of clean faces. Among spectators only two values were checked, water's binding among O on Ru and CO's barrier to burning among O on Rh (with 0.44 of a layer, against the measured 0.5), and the mean absolute error was 0.18 eV (20% of the mean size) in rev-vdW-DF2, 0.33 (37%) in r²SCAN+rVV10, 0.18 (21%) in optB88-vdW and 0.27 (30%) in RPBE. These are too few for a pass.", "A lower arrangement may exist. A fragment that is no step's reactant has seldom had such a start.", "Of 161 random states and tops on covered faces, a search twice as long from another seed found one lower by over 0.1 eV for 29 (18%), by 1.12 eV at most, and only a higher one for 25. It found one for 1 of the 2 that had none.", "In 14 random cases with no spin in the narrower cells, VASP's r²SCAN+rVV10 gave the saddles' heights over their two ends within 0.008 eV of this program's on average (1.0% of their mean size), and 0.04 eV at worst."], "search": "The learned potential PET-MAD relaxed 121 starts, and then 96 changes to the lowest. Some were set aside, as one of the slab's atoms left its site (107 starts). Another learned potential relaxed the lowest again. DFT relaxed 3 of the proposed structures.", "reaction": "H2O(g) → OH* + 0.5 H2(g)", "its_energy_eV": {"covered": {"rev-vdW-DF2": -1.27, "r²SCAN+rVV10": -1.44, "optB88-vdW": -1.36, "RPBE": -0.88, "range": "0.56 eV, 45% of their mean size (0.17 eV without RPBE)", "signs": "agree"}, "clean": {"rev-vdW-DF2": -1.14, "r²SCAN+rVV10": -1.29, "optB88-vdW": -1.21, "RPBE": -0.86}}, "rise_from_the_clean_face_eV": {"rev-vdW-DF2": -0.13, "r²SCAN+rVV10": -0.15, "optB88-vdW": -0.16, "RPBE": -0.02, "range": "0.14 eV, 122% of their mean size (0.03 eV without RPBE)", "signs": "too near zero to tell"}, "in_rev-vdW-DF2": {"bonded": "O to 1 Si", "bonded_on_the_clean_face": "O to 1 Si", "bonds_to_the_slab_Å": {"O1–Si(s)": [1.64]}, "own_bonds_Å": {"O1–H2": 0.98}, "bader_charge_e": -0.75, "bader_charges_e": {"O1": -1.36, "H2": 0.61}, "work_function_eV": {"the_layer_alone": 6.16, "with_it": 6.18}, "to_the_nearest_spectators_Å": ["H2–O(l) 2.03", "O1–O(l) 3.08", "O1–O(l) 3.37"], "structure_Å": "O1 0.00 0.00 0.74; H2 0.55 -0.78 0.97; Si(s) 0.03 0.39 -0.85; O(l) 1.18 -2.49 0.06; O(l) -2.81 1.11 0.16; O(l) 3.19 0.79 0.00"}, "notes_on_the_results": {"doubts": ["OH*, with the layer, moves an atom of the slab by about 2.12 Å, so it doesn't simply lie on the face as that was cut."]}, "run_times": ["a search for a fragment's layers with the learned potential PET-MAD (126 atoms): 10,019 s on 16 vCPUs (AMD EPYC).", "anneals by molecular dynamics, and relaxations with a learned potential, and not DFT (120 atoms): 49 s on one shared H100.", "relaxations with a learned potential, and not DFT, 2 runs (120 to 122 atoms): 1 to 3 s each on one shared H100.", "rev-vdW-DF2 relaxation of a slab in our DFT code, 6 runs (120 to 122 atoms): 100 to 208 s each on 16 vCPUs (AMD EPYC).", "rev-vdW-DF2 single point on a slab in our DFT code, with a search for lower electronic states, 5 runs (120 to 122 atoms): 31 to 1,007 s each on 16 vCPUs (AMD EPYC, Intel Xeon).", "a search for a fragment's poses with the learned potential PET-MAD (110 atoms): 358 s on 16 vCPUs (AMD EPYC).", "a search for a fragment's poses among spectators with the learned potential PET-MAD (122 atoms): 2,623 s on 16 vCPUs (Intel Xeon).", "r²SCAN+rVV10 single point on a slab in our DFT code, with a search for lower electronic states, 3 runs (120 to 122 atoms): 246 to 358 s each on 16 vCPUs (AMD EPYC, Intel Xeon).", "optB88-vdW single point on a slab in our DFT code, with a search for lower electronic states, 3 runs (120 to 122 atoms): 65 to 128 s each on 16 vCPUs (AMD EPYC, Intel Xeon).", "RPBE single point on a slab in our DFT code, with a search for lower electronic states, 3 runs (120 to 122 atoms): 55 to 65 s each on 16 vCPUs (AMD EPYC, Intel Xeon).", "rev-vdW-DF2 force constants of an adsorbate by finite differences in our DFT code (122 atoms): 363 s on 16 vCPUs (Intel Xeon)."]}